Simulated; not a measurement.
{"formula": "Pd4Pt3Ga", "space_group": "C2/m", "property": "plasma frequency and Fermi velocity", "method": {"name": "r²SCAN", "program": "The DFT code and BoltzTraP2 26.3.1", "known_error": "In our tests on 28 metals, its plasma frequencies missed the measured ones by 13% in the median and were mostly too high, most of all in the magnets Fe and FeSn, at 1.7 and 2.6 times the measured."}, "notes": ["BoltzTraP2 interpolated the bands from 10918 irreducible k-points. The sums over the Fermi surface are at 300 K, without spin–orbit coupling. The plasma frequency is Drude's, unscreened. All electrons are taken to have one mean free path λ, which isn't calculated. Correlations that make electrons heavier are left out."], "structure": {"cell": {"a": 8.707, "b": 3.931, "c": 7.818, "beta": 116.9}, "sites": [["Pd", "4i", 0.2469, 0, 0.3759], ["Pd", "4i", 0.2486, 0, 0.87], ["Pt", "2a", 0, 0, 0], ["Pt", "4i", 0.4976, 0, 0.2556], ["Ga", "2c", 0, 0, 0.5]], "relaxed_in": "r²SCAN", "starting_structure": "a calculated one from the Alexandria database"}, "values": {"plasma_frequency_eV": 3.88, "rms_fermi_velocity_1e5_m_per_s": 2.74, "resistivity_times_mean_free_path_1e-16_ohm_m2": 10.6, "lowest_plasma_frequency_eV": 3.4, "highest_plasma_frequency_eV": 4.13, "resistivity_times_mean_free_path_along_best_axis_1e-16_ohm_m2": 9.52, "resistivity_times_mean_free_path_along_worst_axis_1e-16_ohm_m2": 13.4}, "ground_state": {"method": "r²SCAN", "program": "dft", "energy_above_hull_meV_per_atom": 35, "magnetic_order": "none"}, "notes_on_the_results": {"notes": ["The plasma frequency is 4.13 eV at 20° from c, 4.07 along b and 3.40 at 20° from the normal to the bc plane, with a root mean square of 3.88. On their own k-mesh, these sums have 1.14 states per eV and atom at the Fermi level.", "The resistivity times λ is 9.52 × 10⁻¹⁶ Ω m² along b, 9.67 at 12° from c and 13.4 at 12° from the normal to the bc plane, with a harmonic mean of 10.6."]}, "run_times": {"this_property": ["r²SCAN single point with band energies, 22 runs (8 atoms, 400 k-points): from 13 s (bands at 163 k-points) to 23 s (bands at 932 k-points) on 16 vCPUs (AMD EPYC), summing to 6.4 min.", "BoltzTraP2, band interpolation and Boltzmann transport, 3 runs (8 atoms, 9 bands): from 7 s (163 irreducible k-points) to 18 s (1,363 irreducible k-points) on 4 vCPUs (AMD EPYC), summing to 35 s.", "BoltzTraP2, band interpolation and Boltzmann transport, 2 runs (8 atoms, 9 bands): 66 s (3,727 irreducible k-points) and 6.3 min (10,918 irreducible k-points) on 32 vCPUs (AMD EPYC).", "Together these used 5.7 vCPU-hours."]}}